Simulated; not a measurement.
{"formula": "SnTe", "space_group": "Fm-3m", "property": "the elastic constants, and the bulk, shear and Young's moduli, in a hybrid", "method": {"name": "small strains in a hybrid, starting from the crystal as relaxed in PBE0", "program": "dft", "run_in": "PBE0", "as_run": ["The DFT code strained the relaxed crystal in PBE0. Its stresses aren't corrected for its coarse k-mesh, since r²SCAN's gap is so narrow that a strain may close it."], "in_general": "The crystal is strained slightly along each independent direction, in the hybrid that relaxed it and its own magnetic order. Each cell's atoms are relaxed on a coarse k-mesh, and r²SCAN's change of stress on a fine one corrects for that, except in a magnetic or correlated insulator, or where a strain nearly closes r²SCAN's gap. The moduli are Hill's means at 0 K. The DFT code relaxes the crystal and each strained cell's atoms, and gives the stresses. Our own scripts combine them and fit the constants."}, "caution": "Some of these results are doubtful; see the notes after them.", "values": {"bulk_modulus_in_GPa": 44, "shear_modulus_in_GPa": 30, "Young's_modulus_in_GPa": 73}, "structure": {"cell": {"a": 6.37}, "sites": [["Sn", "4a", 0, 0, 0], ["Te", "4b", 0.5, 0.5, 0.5]], "relaxed_in": "PBE0", "starting_structure": "a measured one from the Crystallography Open Database"}, "notes_on_the_results": {"notes": ["The DFT code strained the relaxed crystal in PBE0. Its stresses aren't corrected for its coarse k-mesh, since r²SCAN's gap is so narrow that a strain may close it.", "Elastic constants in GPa (atoms relaxed under strains of about 1%): C₁₁ = 126, C₁₂ = 2.2, C₄₄ = 17.7.", "A polycrystal, by Hill's mean: bulk modulus 43.5 GPa, shear modulus 30.1 GPa, Young's modulus 73.4 GPa, Poisson's ratio 0.22. The crystal is so anisotropic that the mean is only a rough guide, since Reuss's and Voigt's bounds put the shear modulus between 24.8 and 35.4 GPa."]}, "run_times": {"this_calculation": ["PBE0 relaxation in a fixed cell for the elastic constants, 3 runs (2 atoms, 5×5×5 k-mesh, 1 step): 9 to 21 s each on 16 vCPUs (AMD EPYC), summing to 44 s."]}}